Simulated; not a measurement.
{"material": "I4/mcm Ta₅Ge₃(110) on P6₃/mmc Ti(0001)", "family": "joints between two conductors", "design": {"substrate": "Ti", "film": "Ta5Ge3", "fit": 1}, "method": "One abrupt interface between two stoichiometric slabs in vacuum, at 0 K, with the film strained to the substrate. Indices are on the axes of each space group's standard setting. Each crystal was relaxed beforehand in r²SCAN+rVV10 in VASP. The learned potential PET-MAD ranked its faces and endings, and with D3 chose the arrangement, and but for magnetic metals and some other magnets set the film's thinning and inner displacements and each slab's far face, which DFT holds as they are. r²SCAN+rVV10 in our DFT code (PAW, 480 eV, dipole correction) relaxed up to 6 Å on each side of the interface, and the same atoms of each slab alone, for up to three pairs of endings. The values are those of the pair with the highest work of separation less the cost of its two cuts, which is the potential's less what the bare slabs gain in DFT.", "check_against_measurements": {"summary": "The works were compared with published values for 30 pairs. The 6 pairs of solid elements, whose values rest on estimated surface energies, were 0.27 J/m² off (root mean square), but the 24 of a metal on a carbide, nitride or boride, mostly measured as liquid drops and then raised by 28% (the median by which the solid metals' calculated surface energies exceed their liquids' measured surface tensions), were 1.3 J/m² too high on average, and their differences hardly beat predicting none (1.15 against 1.26 J/m²). The work functions of 41 faces, nearly all of elements, were 0.31 eV off, and 0.11 eV too low on average. Works between other compounds, and the distance, are unchecked. About a fifth of the library was added after this comparison: most of its magnets, ordered alloys and semimetals, every crystal of over 24 atoms, and those with Pr, Nd or a noble gas.", "properties": {"work of separation": {"bar": "missed, with an error in a change of 1.18 J/m², against a bar of 0.45 and 1.44 for predicting no change", "least_change_taken_as_resolved": "1.45 J/m²"}, "contact potential": {"bar": "missed, with an error in a change of 0.41 eV, against a bar of 0.30 and 0.82 for predicting no change", "least_change_taken_as_resolved": "0.45 eV"}}}, "warnings": ["Nothing tests how far the two crystals would react in time, or whether this interface could be grown. Other faces, endings or oxygen contents can give very different values."], "substrate": {"formula": "Ti", "space_group": "P6_3/mmc", "lattice_lengths_A": [2.93, 2.93, 4.638], "face": "(0001)", "cells_in_the_ending": 1, "outer_planes_before_relaxing": "Ti, Ti at 2.3 Å", "bare_work_function_eV": 4.69}, "film": {"formula": "Ta5Ge3", "space_group": "I4/mcm", "lattice_lengths_A": [10.078, 10.078, 5.142], "face": "(110)", "cells_in_the_ending": 1, "outer_planes_before_relaxing": "Ta₂Ge, Ta₂ at 1.1 Å, Ta₂Ge₂ at 2.5 Å", "on_the_relaxed_bare_face": "each element's outermost atom lies at a depth of 0.0 Å for Ge and 0.2 Å for Ta", "note": "The lattice lengths are the unstrained crystal's, and the bare levels the strained film's.", "bare_work_function_eV": 4.11}, "fit": "1 cell of Ta₅Ge₃(110) on 5 of Ti(0001), with [001] along [1-100], in 37.2 Å² and 57 atoms; the film is strained by +2.8% and −1.3% in the plane and −0.3% along its normal", "values": {"work_of_separation_J_per_m2": 4.76, "shortest_distance_across_A": 2.65, "contact_potential_eV": -0.58}, "standard_errors": {"work_of_separation_J_per_m2": 0.06, "contact_potential_eV": 0.31, "shortest_distance_across_A": 0.01}, "definitions": {"work_of_separation_J_per_m2": "The energy to part the interface into two relaxed slabs, with the film still strained.", "shortest_distance_across_A": "The shortest distance between an atom of the substrate and one of the film.", "contact_potential_eV": "The film's work function less the substrate's, on the bare faces that join.", "standard_errors": "Rough allowances for tied endings, a field in a slab, charge in r²SCAN's bands or a semimetal's gap on the k-mesh. They aren't statistical, and leave out the method's own error."}, "search": ["the learned potential PET-MAD, with D3's dispersion, relaxed 30 placings of 3 pairs of endings, and has a work of separation of 5.19 J/m² for this one", "Ti ends, before relaxing and in one cell of its face, in Ti, Ti at 2.3 Å", "Ta₅Ge₃ ends, before relaxing and in one cell of its face, in Ta₂Ge, Ta₂ at 1.1 Å, Ta₂Ge₂ at 2.5 Å"], "other_endings": ["in the same DFT with Ta₅Ge₃ ending in Ge, Ta₂Ge at 1.1 Å, Ta₂ at 2.1 Å (the cut goes through a plane of Ge₂, and leaves it partly filled, with Ge), which ranks 0.10 J/m² behind: contact potential +0.05 eV and work of separation 4.64 J/m², with a bare work function of 4.74 eV for Ta₅Ge₃ and Ge–Ti nearest across (its joined cell's furthest atom, of Ti, moved 0.87 Å)", "in the same DFT with Ta₅Ge₃ ending in Ge₂, Ta₂Ge at 1.1 Å, Ta₂ at 2.1 Å, which ranks 0.31 J/m² behind: contact potential +0.20 eV and work of separation 4.47 J/m², with a bare work function of 4.89 eV for Ta₅Ge₃ and Ge–Ti nearest across (its joined cell's furthest atom, of Ti, moved 0.40 Å)", "another pair of endings ties with the first, in this ranking or in the potential's alone, so its values could have come first"], "bonding": "shortest distance across 2.65 Å (Ge–Ti, the film's atom first); contacts within 1.17 times their covalent radii and 0.7 Å of both atoms' shortest: Ge–Ti 8.1 per nm² at 2.65–2.84 Å, Ta–Ti 32.3 per nm² at 2.70–3.18 Å", "structure": {"cell_A": [[0.0, 5.075, 0.0], [-7.325, -2.537, 0.0], [0.0, 0.0, 38.4]], "symbols": "Ti Ti Ti Ti Ti Ti Ti Ti Ti Ti Ti Ti Ti Ti Ti Ti Ti Ti Ti Ti Ti Ti Ti Ti Ti Ge Ge Ta Ta Ge Ta Ta Ta Ta Ge Ge Ta Ta Ge Ta Ta Ge Ge Ta Ta Ge Ta Ta Ta Ta Ge Ge Ta Ta Ge Ta Ta", "substrate_atoms": 25, "positions_from_the_learned_potential_A": [[-4.4, 0.85, 7.15], [-5.86, 1.69, 9.33], [-4.39, 0.85, 11.68], [-5.89, 1.74, 13.98], [-4.73, 0.6, 16.48], [-1.47, 0.85, 7.15], [-2.93, 1.69, 9.33], [-1.46, 0.85, 11.68], [-3.08, 1.71, 14.07], [-1.42, 0.87, 15.99], [-2.94, 3.38, 7.15], [-4.39, -0.85, 9.33], [-2.93, 3.38, 11.68], [-4.36, -0.8, 13.98], [-2.92, 3.63, 16.26], [-5.87, -1.69, 7.15], [-7.32, -0.85, 9.33], [-5.86, -1.69, 11.68], [-7.18, -0.83, 14.01], [-5.52, 3.14, 16.46], [-0.01, 3.38, 7.15], [-1.46, 4.23, 9.33], [-0.0, 3.38, 11.68], [-1.46, 4.1, 13.9], [-0.02, 3.57, 16.25], [-5.09, 2.94, 31.25], [-5.1, 0.4, 31.24], [-2.91, -0.87, 30.16], [-7.29, 1.67, 30.16], [-1.43, 1.67, 30.16], [-6.23, -0.87, 29.09], [-3.96, 1.67, 29.09], [-1.44, 0.4, 27.7], [-1.44, 2.94, 27.7], [-3.88, -0.87, 27.69], [-6.31, 1.67, 27.7], [-4.0, 1.67, 26.25], [-6.2, -0.87, 26.25], [-1.43, 1.67, 25.33], [-7.28, 1.67, 25.19], [-2.91, -0.86, 25.18], [-5.1, 0.4, 24.14], [-5.1, 2.94, 24.14], [-2.92, 1.67, 23.13], [-7.28, -0.87, 23.13], [-1.43, 4.19, 22.99], [-6.2, 1.68, 22.02], [-3.99, -0.86, 22.02], [-1.44, 2.94, 20.64], [-1.44, 0.41, 20.67], [-3.87, 1.69, 20.63], [-6.32, -0.85, 20.64], [-4.15, -0.86, 19.04], [-6.06, 1.67, 19.05], [-1.44, 4.32, 18.29], [-7.28, -0.89, 18.21], [-2.92, 1.65, 18.18]], "relaxed_positions_A": [[-4.4, 0.85, 7.15], [-5.86, 1.69, 9.33], [-4.39, 0.85, 11.68], [-5.87, 1.72, 13.97], [-4.7, 0.64, 16.45], [-1.47, 0.85, 7.15], [-2.93, 1.69, 9.33], [-1.46, 0.85, 11.68], [-3.05, 1.71, 14.05], [-1.43, 0.86, 16.02], [-2.94, 3.38, 7.15], [-4.39, -0.85, 9.33], [-2.93, 3.38, 11.68], [-4.38, -0.8, 13.96], [-2.93, 3.62, 16.25], [-5.87, -1.69, 7.15], [-7.32, -0.85, 9.33], [-5.86, -1.69, 11.68], [-7.21, -0.83, 13.99], [-5.57, 3.18, 16.43], [-0.01, 3.38, 7.15], [-1.46, 4.23, 9.33], [0.0, 3.38, 11.68], [-1.46, 4.13, 13.89], [-0.03, 3.55, 16.24], [-5.1, 2.94, 31.3], [-5.1, 0.41, 31.3], [-2.92, -0.87, 30.21], [-7.29, 1.67, 30.22], [-1.44, 1.67, 30.21], [-6.24, -0.87, 29.14], [-3.97, 1.67, 29.14], [-1.44, 0.4, 27.76], [-1.44, 2.94, 27.76], [-3.89, -0.86, 27.75], [-6.32, 1.67, 27.75], [-4.0, 1.67, 26.31], [-6.2, -0.87, 26.31], [-1.44, 1.67, 25.38], [-7.29, 1.67, 25.24], [-2.92, -0.86, 25.24], [-5.11, 0.41, 24.2], [-5.1, 2.94, 24.2], [-2.94, 1.69, 23.18], [-7.27, -0.87, 23.18], [-1.44, 4.21, 23.05], [-6.21, 1.67, 22.06], [-3.99, -0.86, 22.07], [-1.44, 2.94, 20.71], [-1.44, 0.41, 20.71], [-3.87, 1.69, 20.67], [-6.34, -0.85, 20.68], [-4.16, -0.82, 19.04], [-6.06, 1.73, 19.06], [-1.45, 4.3, 18.34], [-7.29, -0.87, 18.24], [-2.91, 1.69, 18.22]], "largest_force_eV_per_A": 0.054}, "run_times": ["structure search with the learned potential PET-MAD and D3 (57 atoms): 147 s on 16 vCPUs (AMD EPYC).", "r²SCAN+rVV10 relaxation of a slab in our DFT code, 7 runs (25 to 57 atoms): 37 to 258 s each on 16 vCPUs (Intel Xeon).", "r²SCAN+rVV10 single point of a slab in our DFT code, 7 runs (25 to 57 atoms): 33 to 221 s each on 16 vCPUs (Intel Xeon)."]}